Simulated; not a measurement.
{"formula": "BaMgRuGa2", "space_group": "P4/mmm", "property": "relaxed structure and formation energy", "method": {"name": "r²SCAN", "program": "dft", "known_error": "On alloys and other crystals with few anions or none in our tests, it missed measured formation enthalpies by 0.05 eV per atom and volumes by 1.5% on average. Its competing phases and elements may have used one too. Put on one zero, their energies agreed within 0.13 meV per atom in nine of ten, but about one magnetic run in fifty ended in another state."}, "notes": ["A learned potential took the relaxation's first steps, and DFT finished it. No distortion of lower symmetry was looked for, except any that an order of spins or orbitals brings, so the crystal may be unstable against one.", "The hull is built from a list of measured and predicted phases of these elements, in the same method. Most of those were relaxed by a learned potential and then loosely by DFT, which in a few left the potential's cell as it was.", "In our tests the cohesive energies of 22 transition metals missed by 0.4 eV per atom on average, and a compound carries its elements' errors in proportion.", "The states at the Fermi level are averaged over about 0.1 eV.", "Our list of phases has no other structure of this formula, so none was compared."], "structure": {"cell": {"a": 4.864, "c": 5.029}, "sites": [["Ba", "1a", 0, 0, 0], ["Mg", "1c", 0.5, 0.5, 0], ["Ru", "1d", 0.5, 0.5, 0.5], ["Ga", "2e", 0, 0.5, 0.5]], "relaxed_in": "r²SCAN", "before_relaxation": {"source": "a calculated one from the Open Quantum Materials Database", "space_group": "P4/mmm", "cell": {"a": 4.896, "c": 5.056}, "sites": [["Ba", "1a", 0, 0, 0], ["Mg", "1c", 0.5, 0.5, 0], ["Ru", "1d", 0.5, 0.5, 0.5], ["Ga", "2e", 0, 0.5, 0.5]]}}, "values": {"formation_energy_eV_per_atom": -0.431, "energy_above_hull_meV_per_atom": 0, "cohesive_energy_eV_per_atom": 3.58, "band_gap_eV": 0.0, "states_at_fermi_level_per_eV_per_atom": 0.28, "unenhanced_sommerfeld_coefficient_mJ_per_K2_per_mol_of_atoms": 0.67, "density_g_per_cm3": 5.61, "volume_Å3_per_atom": 23.8, "magnetic_order": "none", "dimensions_of_bonding": 3, "is_polar": false, "nearest_neighbours_Å": {"Ru–Ga": 2.43, "Mg–Ru": 2.51, "Ba–Mg": 3.44}, "neighbours": {"Ba": "4 Mg at 3.44 Å and 8 Ga at 3.50 Å [cuboctahedron]", "Mg": "2 Ru at 2.51 Å (180° apart) and 4 Ba at 3.44 Å", "Ru": "4 Ga at 2.43 Å and 2 Mg at 2.51 Å", "Ga": "2 Ru at 2.43 Å (180° apart), 4 Ga at 3.44 Å, 4 Ba at 3.50 Å and 4 Mg at 3.50 Å"}, "lowest_mixture_of_other_formulas": [{"formula": "BaRuGa3", "space_group": "Pm-3m", "share_of_atoms": 0.513, "formation_energy_eV_per_atom": -0.529, "structure_is_from": "Alexandria"}, {"formula": "Mg3Ru2", "space_group": "P4_132", "share_of_atoms": 0.243, "formation_energy_eV_per_atom": -0.138, "structure_is_from": "the Materials Project"}, {"formula": "BaMgGa", "space_group": "P4/nmm", "share_of_atoms": 0.162, "formation_energy_eV_per_atom": -0.372, "structure_is_from": "OQMD"}, {"formula": "Ba8Ga7", "space_group": "P2_13", "share_of_atoms": 0.081, "formation_energy_eV_per_atom": -0.468, "structure_is_from": "the Materials Project"}], "energy_above_that_mixture_meV_per_atom": -27}, "notes_on_the_results": {"notes": ["The formation energy is relative to bcc Ba, hcp Mg, hcp Ru and α-Ga.", "The relaxed crystal is itself among the listed phases, one from Alexandria.", "No lower state came from starting with parallel or opposed spins.", "Its electrons could fill whole bands, but these overlap the next by at least 1.30 eV."]}, "run_times": {"relaxation_and_ground_state": ["The learned potential PET-MAD, first guess at the structure, which DFT may not use (5 atoms): 10 s on 4 vCPUs (AMD EPYC).", "r²SCAN single point, 10 runs: from 9 s (5 atoms, 256 k-points, light settings) to 25 s (10 atoms, 128 k-points, spin-polarised, light settings) on 4 vCPUs (AMD EPYC), summing to 2.4 min.", "r²SCAN relaxation (5 atoms, 320 k-points, 5 steps): 17 s on 4 vCPUs (AMD EPYC).", "r²SCAN single point with band energies (5 atoms, 360 k-points, bands at 186 k-points): 15 s on 4 vCPUs (AMD EPYC).", "Together these used 12 vCPU-minutes."]}}